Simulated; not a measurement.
{"formula": "C14H12ClCoN11", "space_group": "P2_1", "property": "Bader charges", "method": {"name": "r²SCAN+rVV10, with Bader's analysis of the density", "program": "our DFT code", "known_error": "In our tests on over 100 crystals, our DFT code's and VASP's mean charges of an element differed by 0.01 e in the median, and by about 0.3 e at most, in perchlorates, where our DFT code's match a calculation with all the electrons."}, "notes": ["Sites are numbered by element in the order of the structure's list, and are given only where an element's atoms differ by 0.05 e or more.", "A Bader charge is not an oxidation state: in a salt it's usually smaller, and in an alloy it also counts how the atoms share the space.", "Our own script averages the atoms' charges, and gives any maximum of the density on a bond between two like atoms of a non-metal or metalloid to those atoms.", "The remaining notes are on the crystal's structure and ground state.", "Without a U, the gap in r²SCAN+rVV10 of a compound with moments on an open d shell can be several times too narrow.", "r²SCAN+rVV10 can choose the wrong magnetic order, or give one to a crystal that really has none."], "structure": {"cell": {"a": 7.885, "b": 13.644, "c": 8.059, "beta": 111.52}, "sites": [["Co", "2a", 0.1533, -0.0003, 0.1031], ["C", "2a", 0.0027, 0.5298, 0.6264], ["C", "2a", 0.0836, 0.8568, 0.7517], ["C", "2a", 0.0976, 0.6677, 0.1513], ["C", "2a", 0.1248, 0.1413, 0.5767], ["C", "2a", 0.1158, 0.4556, 0.7382], ["C", "2a", 0.1777, 0.8442, 0.6398], ["C", "2a", 0.2182, 0.1338, 0.4632], ["C", "2a", 0.2055, 0.354, 0.9583], ["C", "2a", 0.2647, 0.8054, 0.2582], ["C", "2a", 0.3087, 0.9583, 0.8361], ["C", "2a", 0.3231, 0.3452, 0.869], ["C", "2a", 0.3629, 0.6406, 0.9256], ["C", "2a", 0.4238, 0.0327, 0.9455], ["C", "2a", 0.4825, 0.6362, 0.8377], ["N", "2a", 0.0056, 0.6119, 0.0474], ["N", "2a", 0.0149, 0.5747, 0.4823], ["N", "2a", 0.0767, 0.4235, 0.8763], ["N", "2a", 0.1378, 0.064, 0.3367], ["N", "2a", 0.1661, 0.9282, 0.8737], ["N", "2a", 0.1978, 0.7225, 0.2808], ["N", "2a", 0.2644, 0.4102, 0.73], ["N", "2a", 0.3282, 0.8827, 0.2538], ["N", "2a", 0.3199, 0.9094, 0.6951], ["N", "2a", 0.3851, 0.0686, 0.0812], ["N", "2a", 0.4248, 0.5745, 0.063], ["H", "2a", 0.0393, 0.3205, 0.2526], ["H", "2a", 0.1103, 0.5578, 0.4276], ["H", "2a", 0.147, 0.1862, 0.6928], ["H", "2a", 0.1554, 0.7955, 0.5286], ["H", "2a", 0.209, 0.316, 0.0767], ["H", "2a", 0.2404, 0.6826, 0.8997], ["H", "2a", 0.3389, 0.1727, 0.4681], ["H", "2a", 0.3238, 0.4242, 0.6381], ["H", "2a", 0.3665, 0.5553, 0.1535], ["H", "2a", 0.4168, 0.9221, 0.6399], ["H", "2a", 0.4428, 0.3008, 0.8937], ["H", "2a", 0.4776, 0.6758, 0.7203], ["Cl", "2a", 0.3388, 0.4804, 0.3859]], "relaxed_in": "r²SCAN+rVV10", "starting_structure": "a measured one from the Crystallography Open Database"}, "values": {"mean_charges_e": {"Co": 1.39, "C": 0.8, "N": -1.34, "H": 0.25, "Cl": -0.77}, "charges_of_unlike_sites_e": {"C1": 1.1, "C2": 0.46, "C3": 1.76, "C4": 0.37, "C5": 1.09, "C6": 0.37, "C7": 0.46, "C8": 0.46, "C9": 1.75, "C10": 1.1, "C11": 0.38, "C12": 0.37, "C13": 1.1, "C14": 0.47, "N1": -1.41, "N2": -1.34, "N3": -1.28, "N4": -1.27, "N5": -1.28, "N6": -1.53, "N7": -1.34, "N8": -1.38, "N9": -1.34, "N10": -1.27, "N11": -1.34, "H1": 0.1, "H2": 0.52, "H3": 0.12, "H4": 0.13, "H5": 0.09, "H6": 0.12, "H7": 0.09, "H8": 0.52, "H9": 0.52, "H10": 0.52, "H11": 0.12, "H12": 0.09}, "mean_basin_volumes_Å3": {"Co": 9.5, "C": 9.0, "N": 14.8, "H": 5.3, "Cl": 34.2}}, "ground_state": {"method": "r²SCAN+rVV10", "program": "our DFT code", "energy_above_hull_meV_per_atom": 184, "magnetic_order": "antiferromagnetic"}, "notes_on_the_results": {"notes": ["The basins leave out 2% of the cell, where the density is under 0.001 electrons per bohr³.", "The remaining notes are on the crystal's structure and ground state.", "The spins lie 7.2 Å or more apart and hardly couple, so they would be paramagnetic at all but the lowest temperatures."]}, "run_times": {"this_property": ["Our DFT code, r²SCAN+rVV10 single point with Bader charges (78 atoms, 48 k-points, spin-polarised): 5.7 min on 16 vCPUs (AMD EPYC)."]}}